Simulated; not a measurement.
{"formula": "Sr14Sn3As12", "space_group": "R3", "property": "spin–orbit splittings at the band edges", "method": {"name": "r²SCAN with spin–orbit coupling", "program": "dft", "known_error": "In our tests on 11 semiconductors with no atom heavier than tellurium, r²SCAN's split-off energies were typically 5% under the measured ones (in Carrier and Wei, arXiv:cond-mat/0403409), while its gaps are usually too narrow, and its spin splittings have had only one test against measurement (Sakano et al., arXiv:1205.3005)."}, "notes": ["The bands, and so the gap, were made self-consistent with spin–orbit coupling, with no atom moved.", "Coordinates of k are in the reciprocal axes of the conventional cell.", "The remaining notes are on the crystal's structure and ground state.", "The gap in r²SCAN+rVV10 is typically 20 to 30% too narrow, by our tests."], "values": {"r²SCAN_gap_without_the_coupling_eV": 1.23, "r²SCAN_gap_with_the_coupling_eV": 1.18, "valence_top_at": "Γ", "conduction_bottom_at": "near k = (0, 0, 0.75)", "valence_spin_splitting_meV": 0, "valence_spin_splitting_coefficient_α_eV_Å": "under 0.05", "conduction_spin_splitting_meV": 3}, "structure": {"cell": {"a": 13.058, "c": 17.267}, "sites": [["Sr", "3a", 0, 0, 0], ["Sr", "3a", 0, 0, 0.2139], ["Sr", "9b", 0.0423, 0.4435, 0.8244], ["Sr", "9b", 0.046, 0.5951, 0.5825], ["Sr", "9b", 0.0476, 0.5972, 0.0881], ["Sr", "9b", 0.0721, 0.4771, 0.3423], ["Sn", "3a", 0, 0, 0.4011], ["Sn", "3a", 0, 0, 0.5653], ["Sn", "3a", 0, 0, 0.792], ["As", "9b", 0.1605, 0.7094, 0.768], ["As", "9b", 0.1671, 0.4629, 0.0086], ["As", "9b", 0.1694, 0.7205, 0.2627], ["As", "9b", 0.1705, 0.4564, 0.5278]], "relaxed_in": "r²SCAN+rVV10", "starting_structure": "a calculated one from the Materials Project"}, "ground_state": {"method": "r²SCAN+rVV10", "program": "dft", "energy_above_hull_meV_per_atom": 0, "magnetic_order": "none"}, "notes_on_the_results": {"notes": ["Without the coupling, neither edge is a threefold level that lies clear of the other bands, so no split-off energy is given.", "Spins at the valence edge: the band's two branches lie within 1 meV of each other. Near Γ they have no splitting that is linear in k, or one with a coefficient under 0.05 eV Å. The fit gives about 0.019, which is too small to be resolved here.", "Spins at the conduction edge: the band's two branches lie 3.1 meV apart. The edge is a valley away from the k-points at which time reversal makes them meet, so it has no linear coefficient. Of such points the band comes nearest to the edge at the zone-boundary point k = (0.5, 0, 0.5), 92 meV higher, near which its branches part by 2αk, with α of 0.13 eV Å roughly along [3 3 −1], 0.06 roughly along [1 −1 0], and next to nothing at right angles to both."]}, "run_times": {"this_property": ["r²SCAN single point, 2 runs (29 atoms): 14 s (3×3×3 k-mesh) and 45 s (54 k-points) on 16 vCPUs (AMD EPYC).", "r²SCAN single point with band energies, 3 runs (29 atoms, 3×3×3 k-mesh): from 58 s (bands at 35 k-points) to 78 s (bands at 41 k-points) on 16 vCPUs (AMD EPYC), summing to 3.3 min.", "r²SCAN+SOC single point with band energies (29 atoms, 3×3×3 k-mesh, with a search for the band edges over many further k-points): 4.0 min on 16 vCPUs (AMD EPYC).", "Together these used 2.2 vCPU-hours."]}}